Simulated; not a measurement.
{"formula": "Ag3Zn4", "space_group": "P6_3/m", "property": "optical response and colour of a metal", "method": {"name": "r²SCAN", "program": "dft", "known_error": "In our tests on 21 metals, its reflectance near 633 nm missed the measured one by 4 percentage points in the median, but by 19 to 28 in copper, TiN and AuAl₂, and in an earlier test by 38 in VN."}, "notes": ["The spectrum is that of independent particles, without local fields or spin–orbit coupling. The free electrons' damping isn't calculated, but taken as 0.1 eV. The transitions between bands are smeared by 0.1 eV, and their lifetimes, which would smooth peaks and dips, are left out.", "A reflectance is a flat surface's at normal incidence, and the colour is that of its mirror reflection in daylight. They and ε are means over polarisations. The film is free-standing and has that mean ε, and the sunlight is AM1.5G. The sphere is far smaller than the wavelength, and a value for a range is a mean over photon energy. The dip is the lowest clear local minimum from 390 to 750 nm, and its place is only rough.", "r²SCAN puts the filled d bands of Ag too high, so any transitions from them begin too low, in a true metal by some tenths of an eV.", "The lowest plasmon is taken as the first energy at which ε₁ rises through zero with an ε₂ under 2, or under 5 if that zero is sharp. The strongest peak of energy loss can lie far higher. Over 8 eV ε₁ often grazes zero, so the plasmon can be many eV wide, and another zero could have counted. Its energy hasn't been tested against measurement."], "structure": {"cell": {"a": 7.436, "c": 4.491}, "sites": [["Ag", "6h", 0.461, 0.093, 0.25], ["Zn", "2c", "1/3", "2/3", 0.25], ["Zn", "6h", 0.0456, 0.8129, 0.25]], "relaxed_in": "r²SCAN", "starting_structure": "a calculated one from the Open Quantum Materials Database"}, "values": {"unscreened_plasma_energy_of_free_electrons_eV": 7.39, "least_unscreened_plasma_energy_over_polarisations_eV": 6.68, "polarisation_of_plasmon_and_onset": "along c", "lowest_plasmon_eV": 9.48, "interband_onset_eV": null, "reflectance_percent": {"450 nm": 60, "550 nm": 65, "633 nm": 83, "650 nm": 84}, "permittivity_at_633_nm": {"ε1": -17, "ε2": 7.8}, "dip_in_reflectance": {"wavelength_nm": 520, "reflectance_percent": 56}, "interband_ε2": {"0.5 eV": 132, "0.75 eV": 78, "1 eV": 35, "1.25 eV": 20, "1.5 eV": 12, "2 eV": 7.1, "3 eV": 14, "5 eV": 3.2}, "plasmonic_quality_−ε1/ε2_at_633_nm": 2.2, "colour_CIELAB": {"L*": 86, "a*": 11, "b*": 6, "C*": 13}, "sunlight_absorbed_by_an_opaque_piece_percent": 19, "daylight_through_a_10_nm_film_percent": 36, "width_of_hyperbolic_range_eV": 0.0, "absorption_of_a_small_sphere_in_water_um2_per_um3": {"400 to 700 nm": 16, "700 to 1350 nm": 1.3}, "mean_interband_ε2_from_800_to_2500_nm": 51}, "ground_state": {"method": "r²SCAN", "program": "dft", "energy_above_hull_meV_per_atom": 18, "magnetic_order": "none"}, "notes_on_the_results": {"notes": ["The free electrons' plasma energy is 7.39 eV (6.7 across c and 8.6 along c). The plasmon is given for light polarised along c, where the crystal conducts best. With the transitions between bands, the lowest plasmon lies at 9.48 eV, where that polarisation's ε₁ rises through zero and ε₂, with the free electrons' part, is 1.7.", "Up to 8 eV, the mean ε₂ of the transitions between bands has a local peak of 15 at 2.8 eV. For light polarised along c, the ε₂ of the transitions between bands is already over 1 at 0.3 eV, the lowest energy that is looked at, so no onset is given. A clear window, in which it stays under 1 just above the plasmon, is looked for only where the plasmon lies under 5 eV.", "Between 0.5 and 5 eV, a small sphere of it in water absorbs with its most prominent peak at 2.31 eV, where its cross-section for each volume is 24 μm² per μm³ and ε is −5.5 + 9.3i for the polarisation that absorbs most. By 5 eV that cross-section has risen further, to 163. The sphere's plasmon needs ε₁ near −3.5 and a small ε₂."]}, "run_times": {"this_property": ["r²SCAN single point with independent-particle optics (14 atoms, 360 k-points, 174 bands, k·p interpolation between the k-points): 2.2 min on 4 vCPUs (AMD EPYC)."]}}